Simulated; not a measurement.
{"formula": "Sr2As", "space_group": "Pnnm", "property": "electric field gradients and quadrupole couplings", "method": {"name": "r²SCAN+rVV10", "program": "dft", "known_error": "In our tests on 74 crystals, none a known magnet or with a U, 83 quadrupole couplings lay typically 10% from the measured ones, but small ones can be far off, and in four salts with nearly degenerate d orbitals Fe's Mössbauer splittings were mostly 1.6 to 3 times too large."}, "notes": ["The gradients are for atoms at rest. Vzz is the tensor's principal value of largest size. A coupling is the size of eQVzz/h, for the isotope's tabulated quadrupole moment Q (Stone, IAEA, INDC(NDS)-0833, 2021).", "The gradients are those of the magnetic state, whose order, uneven filling of the orbitals or slight distortion can give a site a gradient or an asymmetry that the structure's symmetry forbids. Where it makes a site's atoms differ, the largest is given. An NQR line leaves out the hyperfine field of that order, which would split it."], "caution": "Some of these results are doubtful; see the notes after them.", "values": {"sites": {"Sr": {"Vzz_1e21_V_per_m2": 8.71, "asymmetry": 0.97, "isotope": "87Sr", "quadrupole_coupling_size_MHz": 64.2, "highest_NQR_line_MHz": 9.84}, "As": {"Vzz_1e21_V_per_m2": -3.71, "asymmetry": 0.66, "Vzz_axis": "along c", "isotope": "75As", "quadrupole_coupling_size_MHz": 27.9, "highest_NQR_line_MHz": 14.9}}}, "structure": {"cell": {"a": 7.284, "b": 7.338, "c": 4.575}, "sites": [["Sr", "4g", 0.2824, 0.3154, 0], ["As", "2a", 0, 0, 0]], "relaxed_in": "r²SCAN+rVV10", "starting_structure": "a calculated one from the Alexandria database"}, "ground_state": {"method": "r²SCAN+rVV10", "program": "dft", "energy_above_hull_meV_per_atom": 102, "magnetic_order": "ferromagnetic", "kind_of_order_is_decided_in_this_method": false}, "notes_on_the_results": {"notes": ["By Löwdin's projections, As's p orbital along the axis of Vzz holds 1.40 electrons, and the two across it 1.37 each on average. These counts move charge from anions to cations, so they compare only between sites with like neighbours, and to about 0.03 electron. In our tests an imbalance of under 0.2 electron followed the gradient poorly.", "At Sr, a coarser mesh of k-points may change the gradient by up to a quarter, or by 0.04 × 10²¹ V/m² where it is small.", "Where the asymmetry is near 1, Vzz's sign and axis say little.", "The remaining notes are on the crystal's structure and ground state.", "Another structure of this formula, one from the Materials Project in space group I4/mmm, lies 15 meV per atom below the crystal.", "The magnetic order is undecided, since a rougher run with opposed spins, which are slight within the atomic spheres, ended near or below parallel spins and wasn't followed up. DFT often gives a metal weak moments that the real one lacks, so this one's may not be real."]}, "run_times": {"this_property": ["r²SCAN+rVV10 single point with electric field gradients, 2 runs (6 atoms, spin-polarised): 55 s (720 k-points) and 61 s (1,536 k-points) on 16 vCPUs (Intel Xeon).", "r²SCAN+rVV10 single point (6 atoms, 350 k-points, spin-polarised): 37 s on 16 vCPUs (Intel Xeon).", "Together these used 41 vCPU-minutes."]}}